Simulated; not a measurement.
{"formula": "Mg3Rh4Ga", "space_group": "P4/mmm", "property": "orbital make-up of the electronic states", "method": {"name": "r²SCAN, with Löwdin's projections of the states", "program": "our DFT code", "known_error": "In our tests on 61 crystals, our DFT code and VASP agreed within 0.05 eV on a centre and 1 point on a share nine times in ten, but another choice of orbitals often changes a share by 10 to 60% of itself, and typically moves a centre by 0.1 eV, or by 0.3 for an early metal's d and 0.7 for a metal's p."}, "notes": ["Our DFT code projects the states on free atoms' orbitals, made orthogonal by Löwdin's method, and our own script averages over energy, so counts and shares are approximate.", "A shell's centre is the mean energy of the middle 80% of its filled states, over all its element's atoms, and its marks are the means around their 10% and 90% points. Its count includes its share of the bonds, so a formally empty shell has one too.", "Energies are from the Fermi level, and states are counted down to −12 eV, or −17 for Ga 4s and Ga 4p. A shell may have gaps between its marks, so its centre is a mean and needn't be a level. Weight in a distant band can pull a mark far out, and the centre too.", "Densities of states are of both spins, and are converged to about 5%, except beside narrow peaks and in dips. Those at the Fermi level are averaged over about 0.1 eV, so beside a steep edge they take in its tail.", "The rest of the states lies in shells that aren't named, such as most elements' outer s, or in no orbital, as between the atoms. Most metals' empty p shells aren't projected on, so their neighbours' counts and shares take in part of that weight."], "values": {"filled_shells": {"Rh 4d": {"electrons_per_atom": 8.7, "centre_eV": -1.95, "lower_mark_eV": -3.7, "upper_mark_eV": -0.7}, "Ga 4s": {"electrons_per_atom": 1.2, "centre_eV": -6.92, "lower_mark_eV": -8.2, "upper_mark_eV": -2.6}, "Ga 4p": {"electrons_per_atom": 2.4, "centre_eV": -3.38, "lower_mark_eV": -5.3, "upper_mark_eV": -0.8}}, "states_at_the_fermi_level_per_eV_per_atom": 0.38, "mean_states_per_eV_per_atom_in_ranges_from_the_fermi_level": {"−1.5 to 0 eV": 1.31, "−0.3 to 0 eV": 0.43, "0 to 0.3 eV": 0.36, "0 to 1.5 eV": 0.22}, "shares_at_the_fermi_level_percent": {"Rh 4d": 64, "Ga 4p": 10, "Ga 4s": 2, "the rest": 25}, "states_at_the_fermi_level_per_eV_per_atom_of_its_element": {"Rh 4d": 0.48, "Ga 4s": 0.058, "Ga 4p": 0.3}}, "structure": {"cell": {"a": 4.319, "c": 6.138}, "sites": [["Mg", "1a", 0, 0, 0], ["Mg", "1b", 0, 0, 0.5], ["Mg", "1c", 0.5, 0.5, 0], ["Rh", "4i", 0, 0.5, 0.259], ["Ga", "1d", 0.5, 0.5, 0.5]], "relaxed_in": "r²SCAN", "starting_structure": "a calculated one from the Open Quantum Materials Database"}, "ground_state": {"method": "r²SCAN", "program": "our DFT code", "energy_above_hull_meV_per_atom": 1, "magnetic_order": "none"}, "notes_on_the_results": {"notes": ["Within 1.5 eV of the Fermi level the density of states, per eV and atom and averaged over about 0.1 eV, is highest (1.97) at −1.05 eV. It stays above half of that from −1.98 to −0.43 eV, which reaches beyond those 1.5 eV. Within 1.5 eV of the Fermi level it is lowest (0.13) at +0.85 eV."]}, "run_times": {"this_property": ["Our DFT code, r²SCAN single point with density of states (8 atoms, 384 k-points, 2,475-point k-mesh for the density of states): 39 s on 4 vCPUs (AMD EPYC)."]}}